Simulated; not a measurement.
{"formula": "Mo3SCl7", "space_group": "P3m1", "property": "band gap", "method": {"name": "HSE06, without phonons or spin–orbit coupling", "program": "dft", "known_error": "In our one test on a magnet of a 4d or 5d metal HSE06's gap was about 2 eV wider than the measured one, and in 44 magnetic insulators of 3d metals it missed by 0.7 eV on average."}, "notes": ["The least direct gap is taken within one spin.", "An atomic sphere holds only a third to three quarters of a 4d or 5d ion's spin.", "The remaining notes are on the crystal's structure and ground state.", "r²SCAN+U+rVV10 can choose the wrong magnetic order, or give one to a crystal that really has none."], "caution": "The crystal's structure or ground state is in some doubt; see the notes after the results.", "structure": {"cell": {"a": 7.195, "c": 5.824}, "sites": [["Mo", "3d", 0.1625, 0.8375, 0], ["S", "1a", 0, 0, 0.2379], ["Cl", "1b", "1/3", "2/3", 0.7462], ["Cl", "3d", 0.4958, 0.5042, 0.2333], ["Cl", "3d", 0.8372, 0.1628, 0.7557]], "relaxed_in": "r²SCAN+U+rVV10 (U = 2.7 eV on Mo)", "starting_structure": "a calculated one, made by putting other elements into a structure from the Materials Project or the Crystallography Open Database and relaxing it with the learned potential PET-OMat"}, "values": {"band_gap_eV": 2.26, "gap_type": "between opposite spins", "valence_top_at": "L", "conduction_bottom_at": "M", "least_direct_gap_eV": 2.66, "least_direct_gap_at": "L", "sizes_of_the_largest_moments_within_atomic_spheres_μB": {"Mo": 2.06}}, "ground_state": {"method": "r²SCAN+U+rVV10", "program": "dft", "energy_above_hull_meV_per_atom": 18, "band_gap_eV": 2.74, "magnetic_order": "ferrimagnetic", "kind_of_order_is_decided_in_this_method": false}, "notes_on_the_results": {"notes": ["The valence top is in the majority spin, and the conduction bottom in the other.", "The remaining notes are on the crystal's structure and ground state.", "The crystal's relaxation moved far from the starting structure.", "The magnetic order is undecided, since most of the net moment is that of Mo spins, alone or in chains or layers, on which the other spins' couplings largely cancel, and no order was obtained that differs only in that these alternate.", "In its magnetic order, a distortion strains the crystal by up to 1.5% and shifts atoms by up to 0.04 Å, which is averaged out in the structure that is given.", "A U works against bonds between atoms of Mo or W, and favours moments in their place. In this crystal, atoms of Mo or W have moments, and their polyhedra share edges or faces. Not all such neighbours really bond. But if these do, their moments, their couplings and the gap may be false, and a form with shorter bonds may be more stable.", "The gap in r²SCAN+U+rVV10 may be too narrow, but a U on Mo or W can also open a gap in a crystal that is really a metal."]}, "run_times": {"this_property": ["HSE06 single point with band energies (11 atoms, 36 k-points, bands at 6 k-points, spin-polarised): 25 s on 16 vCPUs (AMD EPYC).", "PBEsol+U single point (11 atoms, 12 k-points, spin-polarised): 10 s on 4 vCPUs (Intel Xeon).", "HSE06 single point (11 atoms, 36 k-points, spin-polarised): 23 s on 16 vCPUs (AMD EPYC).", "Together these used 13 vCPU-minutes."]}}